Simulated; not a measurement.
{"formula": "PaOCl", "space_group": "R-3m", "property": "band gap", "method": {"name": "HSE06, without phonons or spin–orbit coupling", "program": "dft", "known_error": "We have no test on such magnets, and in our tests on four magnetic dioxides of actinides HSE06 missed the measured gap by 0.3 eV on average."}, "notes": ["Whether the gap is direct is judged in the zone of the magnetic cell, which is 4 times as large as the crystal's primitive cell and folds its bands.", "HSE06 with spin–orbit coupling isn't set up here for magnets.", "Spin–orbit coupling, which is left out, splits a partly filled f shell, and may change this gap markedly.", "The remaining notes are on the crystal's structure and ground state.", "Few compounds of Pa have been made, so a missing competing phase is likelier than usual.", "A partly filled 5f shell has several states in r²SCAN, and a calculation can end in one that is up to 0.1 eV per atom above the lowest, with another gap and another ranking of the magnetic orders.", "r²SCAN puts the filled 5f levels of protactinium too high and the empty ones too low, so the real gap may be much wider than r²SCAN's, as it was by 1.5 to 2 eV in our tests of three dioxides.", "The ground state's two gaps alone don't show whether spin–orbit coupling has inverted the bands.", "r²SCAN+rVV10 can choose the wrong magnetic order, or give one to a crystal that really has none."], "caution": "Some of these results are doubtful; see the notes after them.", "structure": {"cell": {"a": 3.915, "c": 28.01}, "sites": [["Pa", "6c", 0, 0, 0.215], ["O", "6c", 0, 0, 0.1298], ["Cl", "6c", 0, 0, 0.3846]], "relaxed_in": "r²SCAN+rVV10", "starting_structure": "a calculated one from the Alexandria database"}, "values": {"band_gap_eV": 1.16, "gap_type": "indirect", "least_direct_gap_eV": 1.21, "band_gap_with_spin_orbit_eV": null, "sizes_of_the_largest_moments_within_atomic_spheres_μB": {"Pa": 0.79}}, "ground_state": {"method": "r²SCAN+rVV10", "program": "dft", "energy_above_hull_meV_per_atom": 34, "band_gap_eV": 0.2, "band_gap_with_spin_orbit_eV": 0.17, "magnetic_order": "antiferromagnetic"}, "notes_on_the_results": {"notes": ["HSE06's state is the lower of two that were found with the d or f orbitals filled differently, by 6 meV per atom.", "The remaining notes are on the crystal's structure and ground state.", "Learned potentials relaxed some other structures of this formula and put them higher, and DFT didn't calculate them, so one may still be lower.", "The ground state's moments on protactinium are the spins alone, without the orbital moments that spin–orbit coupling brings. The real moments on protactinium, and their order, may be quite different, or they may vanish.", "In its magnetic order, a distortion strains the crystal by up to 0.5% and shifts atoms by up to 0.06 Å, which is averaged out in the structure that is given."]}, "run_times": {"this_property": ["HSE06 single point with band energies, 5 runs (24 atoms, 18 k-points, spin-polarised): from 27 min (bands at 6 k-points) to 54 min (bands at 15 k-points) on 16 vCPUs (AMD EPYC), summing to 3.7 h.", "PBEsol+U single point, 2 runs (24 atoms, 6 k-points, spin-polarised): 23 s to 4.8 min each on 4 vCPUs.", "PBEsol+U search for the lowest filling of the orbitals (24 atoms, 6 k-points, spin-polarised, light settings): 11 min on 4 vCPUs (Intel Xeon).", "Together these used 60 vCPU-hours."]}}